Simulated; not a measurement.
{"formula": "Li2YCl5", "space_group": "Cmcm", "property": "orbital make-up of the electronic states", "method": {"name": "r²SCAN+rVV10, with Löwdin's projections of the states", "program": "our DFT code", "known_error": "In our tests on 61 crystals, our DFT code and VASP agreed within 0.05 eV on a centre and 1 point on a share nine times in ten, but another choice of orbitals often changes a share by 10 to 60% of itself, and typically moves a centre by 0.1 eV, or by 0.3 for an early metal's d and 0.7 for a metal's p."}, "notes": ["Our DFT code projects the states on free atoms' orbitals, made orthogonal by Löwdin's method, and our own script averages over energy, so counts and shares are approximate.", "A shell's centre is the mean energy of the middle 80% of its filled states, over all its element's atoms, and its marks are the means around their 10% and 90% points. Its count includes its share of the bonds, so a formally empty shell has one too.", "Energies are from the valence-band top, and states are counted down to −17 eV. A shell may have gaps between its marks, so its centre is a mean and needn't be a level. Weight in a distant band can pull a mark far out, and the centre too.", "The shares of the highest filled and the lowest empty state are means over any states that are degenerate with them. Those within 0.3 eV can differ, since a flatter band nearby can outweigh that state.", "The rest of the states lies in shells that aren't named, such as most elements' outer s, or in no orbital, as between the atoms. Most metals' empty p shells aren't projected on, so their neighbours' counts and shares take in part of that weight.", "The d shell of Y is wide enough to take in part of the neighbours' states, so its weight in the filled states can be too high.", "The remaining notes are on the crystal's structure and ground state.", "The gap of a halide in r²SCAN+rVV10 is typically 25 to 35% too narrow, by our tests."], "structure": {"cell": {"a": 5.11, "b": 12.032, "c": 12.905}, "sites": [["Li", "8f", 0, 0.1442, 0.0382], ["Y", "4c", 0, 0.7952, 0.25], ["Cl", "4c", 0, 0.2413, 0.25], ["Cl", "8f", 0, 0.0417, 0.6208], ["Cl", "8f", 0, 0.3234, 0.5734]], "relaxed_in": "r²SCAN+rVV10", "starting_structure": "a calculated one from the Alexandria database"}, "values": {"filled_shells": {"Y 4d": {"electrons_per_atom": 1.6, "centre_eV": null, "lower_mark_eV": null, "upper_mark_eV": -1.1}, "Cl 3p": {"electrons_per_atom": 5.6, "centre_eV": -1.53, "lower_mark_eV": -2.8, "upper_mark_eV": -0.5}}, "shares_within_0.3_eV_of_the_valence_band_top_percent": {"Cl 3p": 98, "Y 4d": 1, "the rest": 1}, "shares_within_0.3_eV_of_the_conduction_band_bottom_percent": {"Y 4d": 85, "Cl 3p": 8, "the rest": 7}, "shares_of_the_highest_filled_state_percent": {"Cl 3p": 99, "the rest": 1}, "shares_of_the_lowest_empty_state_percent": {"Y 4d": 87, "Cl 3p": 8, "the rest": 5}}, "ground_state": {"method": "r²SCAN+rVV10", "program": "our DFT code", "energy_above_hull_meV_per_atom": 70, "magnetic_order": "none"}, "notes_on_the_results": {"notes": ["Part of Y 4d lies far down, among the s bands, which pull its lower mark down to −13.7 eV, and can pull its centre too, which comes out at −3.70 eV, so neither is given as a value."]}, "run_times": {"this_property": ["Our DFT code, r²SCAN+rVV10 single point with density of states (16 atoms, 108 k-points, 720-point k-mesh for the density of states): 29 s on 16 vCPUs (Intel Xeon)."]}}